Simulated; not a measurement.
{"formula": "CaCuIn3", "space_group": "I4mm", "property": "optical response and colour of a metal", "method": {"name": "r²SCAN", "program": "our DFT code", "known_error": "In our tests on 21 metals, its reflectance near 633 nm missed the measured one by 4 percentage points in the median, but by 19 to 28 in copper, TiN and AuAl₂, and in an earlier test by 38 in VN."}, "notes": ["The spectrum is that of independent particles, without local fields or spin–orbit coupling. The free electrons' damping isn't calculated, but taken as 0.1 eV. The transitions between bands are smeared by 0.1 eV, and their lifetimes, which would smooth peaks and dips, are left out.", "A reflectance is a flat surface's at normal incidence, and the colour is that of its mirror reflection in daylight. They and ε are means over polarisations. The film is free-standing and has that mean ε, and the sunlight is AM1.5G. The sphere is far smaller than the wavelength, and a value for a range is a mean over photon energy. The dip is the lowest clear local minimum from 390 to 750 nm, and its place is only rough.", "r²SCAN puts the filled d bands of Cu too high, so any transitions from them begin too low, in a true metal by some tenths of an eV.", "The lowest plasmon is taken as the first energy at which ε₁ rises through zero with an ε₂ under 2, or under 5 if that zero is sharp. The strongest peak of energy loss can lie far higher. Over 8 eV ε₁ often grazes zero, so the plasmon can be many eV wide, and another zero could have counted. Its energy hasn't been tested against measurement."], "structure": {"cell": {"a": 4.423, "c": 12.102}, "sites": [["Ca", "2a", 0, 0, 0], ["Cu", "2a", 0, 0, 0.397], ["In", "2a", 0, 0, 0.606], ["In", "4b", 0, 0.5, 0.2742]], "relaxed_in": "r²SCAN", "starting_structure": "a guess, made by putting other elements into a structure that a learned potential had relaxed, and scaling its cell"}, "values": {"unscreened_plasma_energy_of_free_electrons_eV": 5.96, "least_unscreened_plasma_energy_over_polarisations_eV": 5.53, "polarisation_of_plasmon_and_onset": "across c", "lowest_plasmon_eV": 11.43, "interband_onset_eV": null, "reflectance_percent": {"450 nm": 68, "550 nm": 59, "633 nm": 62, "650 nm": 63}, "permittivity_at_633_nm": {"ε1": -5.3, "ε2": 26}, "dip_in_reflectance": {"wavelength_nm": 540, "reflectance_percent": 59}, "interband_ε2": {"0.5 eV": 23, "0.75 eV": 21, "1 eV": 16, "1.25 eV": 15, "1.5 eV": 19, "2 eV": 24, "3 eV": 14, "5 eV": 4.3}, "plasmonic_quality_−ε1/ε2_at_633_nm": 0.21, "colour_CIELAB": {"L*": 82, "a*": 4, "b*": -5, "C*": 7}, "sunlight_absorbed_by_an_opaque_piece_percent": 37, "daylight_through_a_10_nm_film_percent": 18, "width_of_hyperbolic_range_eV": 0.0, "absorption_of_a_small_sphere_in_water_um2_per_um3": {"400 to 700 nm": 12, "700 to 1350 nm": 6.1}, "mean_interband_ε2_from_800_to_2500_nm": 18}, "ground_state": {"method": "r²SCAN", "program": "our DFT code", "energy_above_hull_meV_per_atom": 45, "magnetic_order": "none"}, "repeats": [{"of": "a metal's optical spectrum", "report": ["Where the record gives no value, any figure that this repeat has for it isn't a value either.", "Optical spectrum by independent particles, in VASP with r²SCAN, on the structure that r²SCAN relaxed in our DFT code, without local fields or spin–orbit coupling. It takes from our DFT code what the highest bands add to ε₁. The free electrons' damping isn't calculated, but taken as 0.1 eV. VASP smears the transitions by 0.2 eV, against 0.1 in our DFT code, so more of the lowest ones' absorption can show at 0.5 eV.", "The free electrons' plasma energy is 6.02 eV (6.3 across c and 5.5 along c). The plasmon is given for light polarised across c, where the crystal conducts best. That polarisation's ε₁ first rises through zero at 1.49 eV, but with an ε₂ of 22 that is too damped to count as a plasmon. The lowest zero that is sharp, or has little loss, is the plasmon at 11.44 eV.", "The transitions between bands give a mean ε₂ of 26 at 0.5 eV, 18 at 1 eV, 25 at 2 eV, 14 at 3 eV and 4.2 at 5 eV. Up to 8 eV, it has a peak of 26 at 1.8 eV. For light polarised across c, their ε₂ is already over 1 at 0.3 eV, the lowest energy that is looked at, so no onset is given. A clear window, in which it stays under 1 just above the plasmon, is looked for only where the plasmon lies under 5 eV.", "At 633 nm (1.96 eV) the mean ε is −2.0 + 26i, so that −ε₁/ε₂ is 0.08, and a flat surface reflects 60%, as a mean over polarisations. By axis, ε is −5.7 + 26i across c and 5.5 + 26i along c. By axis it reflects 62% across c and 55% along c, a contrast of 7 points.", "It reflects 66% at 450 nm, 61% at 550 nm and 59% at 650 nm. In daylight that is a lightness L* of 82, with a* = 0 (red is positive and green negative) and b* = −3 (yellow is positive and blue negative), for a chroma of 3.", "An opaque piece absorbs 36% of sunlight (AM1.5G), and a free film 10 nm thick, with its ε averaged over directions, would pass 17% of daylight.", "A sphere of it in water, far smaller than the wavelength, has a cross-section for absorption, in μm² for each μm³, of 12 from 400 to 700 nm and 6.0 from 700 to 1350 nm, as means over photon energy. It has no strong, clear peak between 0.5 and 5 eV, but rises to 114 by 5 eV. The sphere's plasmon needs ε₁ near −3.5 and a small ε₂.", "From 800 to 2500 nm the transitions between bands give a mean ε₂ of 19. Within that range their ε₂ is 26 at 0.5 eV, 20 at 0.75 eV, 18 at 1 eV, 18 at 1.25 eV and 21 at 1.5 eV.", "From 1.70 eV to 2.31 eV, ε₁ is negative for one polarisation and positive for another, and that is the widest of several such stretches. But to count as hyperbolic it has to be larger in size than ε₂ in both, and no such range is 0.05 eV wide. Within that stretch it comes nearest at 1.96 eV, where ε is −5.7 + 26i across c and 5.5 + 26i along c.", "These values are from the mean of the spectra on several k-meshes, whose plasma energies are 6.0, 6.0 and 6.1 eV."]}], "notes_on_the_results": {"notes": ["The free electrons' plasma energy is 5.96 eV (6.2 across c and 5.5 along c). The plasmon is given for light polarised across c, where the crystal conducts best. That polarisation's ε₁ first rises through zero at 1.45 eV, but with an ε₂ of 20 that is too damped to count as a plasmon. The lowest zero that is sharp, or has little loss, is the plasmon at 11.43 eV.", "Up to 8 eV, the mean ε₂ of the transitions between bands has a local peak of 33 at 1.8 eV. For light polarised across c, the ε₂ of the transitions between bands is already over 1 at 0.3 eV, the lowest energy that is looked at, so no onset is given. A clear window, in which it stays under 1 just above the plasmon, is looked for only where the plasmon lies under 5 eV.", "At 633 nm, by axis, ε is −11 + 26i across c and 5.6 + 25i along c. Depending on the polarisation, it reflects 66% across c and 54% along c, a contrast of 12 points.", "Between 0.5 and 5 eV, a small sphere of it in water absorbs with its most prominent peak at 1.20 eV, where its cross-section for each volume is 7.8 μm² per μm³ and ε is −0.77 + 11i for the polarisation that absorbs most. By 5 eV that cross-section has risen further, to 113. The sphere's plasmon needs ε₁ near −3.5 and a small ε₂.", "From 1.78 eV to 2.34 eV, ε₁ is negative for one polarisation and positive for another, and that is the widest of several such stretches. But to count as hyperbolic it has to be larger in size than ε₂ in both, and no such range is 0.05 eV wide. Within that stretch it comes nearest at 1.85 eV, where ε is −9.2 + 34i across c and 6.5 + 25i along c."]}, "run_times": {"this_property": ["Our DFT code, r²SCAN single point with independent-particle optics (5 atoms, 512 k-points, 74 bands, k·p interpolation between the k-points): 96 s on 4 vCPUs (Intel Xeon)."]}}